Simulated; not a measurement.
{"formula": "Rb3KW2S8", "space_group": "P-3m1", "property": "refractive index and optical absorption", "method": {"name": "r²SCAN+rVV10 by independent particles, moved to HSE06's gap, without excitons, local fields, phonons or spin–orbit coupling", "program": "dft", "known_error": "In our tests on 54 crystals with direct gaps over 1.2 eV, it missed the refractive index measured below the gap by 3% on average, while Abbe numbers were about a quarter too high, and absorption near the edge was often only half the measured."}, "notes": ["If p, d or f levels of W form a band edge, spin–orbit coupling mixes them, which can brighten a weak or forbidden transition, though not one that parity forbids, and can shrink the spread between polarisations.", "The onsets share the error of HSE06's gap. In our tests on 150 semiconductors to which it gave 1 to 4 eV, HSE06 missed the measured gap by 0.3 eV on average, and was up to about 1 eV too narrow in ionic ones.", "The remaining notes are on the crystal's structure and ground state.", "The gap in r²SCAN+rVV10 is typically 20 to 30% too narrow, by our tests."], "structure": {"cell": {"a": 7.316, "c": 9.564}, "sites": [["Rb", "1a", 0, 0, 0], ["Rb", "2d", "1/3", "2/3", 0.3614], ["K", "1b", 0, 0, 0.5], ["W", "2d", "1/3", "2/3", 0.7944], ["S", "2d", "1/3", "2/3", 0.0204], ["S", "6i", 0.171, 0.829, 0.7139]], "relaxed_in": "r²SCAN+rVV10", "starting_structure": "a calculated one from the Alexandria database"}, "values": {"refractive_index_at_long_wavelengths": 2.13, "electronic_permittivity": 4.54, "refractive_index_at_589_nm": 2.31, "refractive_index_at_589_nm_by_polarisation": {"across c": 2.29, "along c": 2.33}, "birefringence_at_long_wavelengths": 0.042, "birefringence_at_589_nm": 0.037, "abbe_number": 7.0, "onset_of_direct_absorption_at_1_per_μm_eV": 3.12, "onset_above_band_gap_eV": 0.18, "onset_of_direct_absorption_at_10_per_μm_eV": 3.19, "direct_absorption_at_589_nm_per_μm": 0, "efficiency_of_an_ideal_solar_cell_0.5_μm_thick_by_direct_absorption_percent": 3.4}, "ground_state": {"method": "r²SCAN+rVV10", "program": "dft", "energy_above_hull_meV_per_atom": 66, "magnetic_order": "none"}, "notes_on_the_results": {"notes": ["Every transition is moved up by 0.61 eV, which makes the least direct gap 3.01 eV, as in HSE06. The band gap in HSE06 is 2.94 eV, and without phonons nothing is absorbed between the two.", "The transition across r²SCAN+rVV10's least direct gap, at M, is forbidden or nearly so: its Kane energy 2|p|²/m is under 0.01 eV. The first transition at that point whose mean Kane energy is 1 eV or more lies 1.49 eV higher.", "Some polarisation reaches 1 per μm at 3.10 eV, and at 3.19 eV all of them do, a spread of 0.09 eV. By axis, it is first reached at 3.10 eV across c and 3.19 eV along c.", "Up to 10 eV, the mean ε₂, smoothed by 0.1 eV, has 5 peaks, of which the lowest in energy and the most prominent are 7.7 at 3.4 eV, 7.1 at 4.7 eV, 3.4 at 6.0 eV and 5.5 at 7.4 eV.", "Sunlight (AM1.5G) offers 2.2 mA/cm² above the band gap of 2.94 eV, of which a film 500 nm thick on a mirror, with no reflection at its front, absorbs 1.4 by direct transitions. With only the radiative loss of a perfect absorber with that gap, a film's efficiency would be 3.4%."]}, "run_times": {"this_property": ["HSE06 single point with band energies (14 atoms, 36 k-points, bands at 4 k-points): 29 s on 16 vCPUs (Intel Xeon).", "r²SCAN+rVV10 single point with independent-particle optics (14 atoms, 36 k-points, 143 bands, k·p interpolation between the k-points): 23 s on 4 vCPUs (AMD EPYC).", "r²SCAN+rVV10 single point with independent-particle optics (14 atoms, 36 k-points, 1 k-point for the optics, 38 empty bands): 13 s on 4 vCPUs (AMD EPYC).", "Together these used 10 vCPU-minutes."]}}